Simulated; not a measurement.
{"material": "β-Ga₂O₃/β-In₀.₂₅Ga₁.₇₅O₃ on β-Ga₂O₃(−201)", "family": "junctions of β-Ga₂O₃'s alloys", "design": {"substrate": "beta-Ga2O3", "face": "-201", "first": "beta-Ga2O3", "second": "beta-In0.25Ga1.75O3"}, "junction": "β-Ga₂O₃/β-In₀.₂₅Ga₁.₇₅O₃ on β-Ga₂O₃(−201)", "structure": "β-gallia", "substrate": "β-Ga₂O₃", "face": "(−201)", "method": {"program": "dft", "version": "0.2.0 for most permittivities and relaxations of superlattices", "settings": "PAW at 520 eV. Each layer is relaxed in r²SCAN as a strained bulk crystal. Its band edges are those of a dielectric-dependent hybrid, which is PBE0 with its share of exact exchange set once to the inverse of the layer's electronic permittivity in r²SCAN. r²SCAN adds the shifts from a finer k-mesh and from spin–orbit coupling. The potentials at the atoms of an r²SCAN superlattice line up the two layers, whose middles are held while the interfaces relax, and the barriers are the mean of its two interfaces'."}, "check_against_measurements": {"summary": "The barrier for electrons was compared with 10 measured junctions of β-(Al,Ga)₂O₃ on β-Ga₂O₃ (Bhuiyan et al., 2020, 2021 and 2023; Wakabayashi et al., 2018), each a valence offset from photoemission plus measured gaps, with up to 52% Al, which was rounded to eighths. Its mean error was 0.07 eV in a value and 0.12 eV in a change between two junctions, but nine of the ten come from one laboratory and are uncertain by 0.15 to 0.2 eV, and four are on (100), which isn't offered here since its calculated value depends by up to 0.2 eV on where the alloy's cell is cut. The barrier for holes, on which the type of alignment rests, failed its check, and the face's effect, alloys with In or more Al, other substrates and the gaps are unchecked.", "properties": {"barrier for electrons": {"bar": "met", "least_change_taken_as_resolved": "0.2 eV"}}, "failed": {"barrier for holes": "an error in a change of 0.133 eV, against a bar of 0.06 and 0.125 for predicting no change"}}, "warnings": "An alloy is one small ordered cell, the interfaces are undoped, and the atoms don't vibrate. Whether a layer could be grown, or would relax its strain, separate or take another structure, is untested.", "definitions": "The barrier for electrons is the second layer's conduction edge less the first's, and that for holes is the first's valence edge less the second's. Of the four methods, the last is the result, and the only one that the check against measurements speaks of. The substrate only sets the lattice in the plane. Strain is positive under tension, against a lattice that in an alloy is interpolated linearly between calculated ones.", "barriers_from_the_first_layer_into_the_second_eV": {"r²SCAN": {"electrons": -0.013, "holes": -0.141}, "HSE06": {"electrons": -0.026, "holes": -0.136}, "dielectric-dependent hybrid": {"electrons": -0.035, "holes": -0.144}, "that hybrid with spin–orbit coupling": {"electrons": -0.035, "holes": -0.145}}, "calculated_alignment": "between straddling and staggered, as one barrier is under 0.1 eV", "layers": [{"material": "β-Ga₂O₃", "is_an_ordered_model_of_an_alloy": false, "strains_along_the_cell_vectors_in_the_plane_percent": [0.0, 0.0], "principal_strains_in_the_plane_percent": [0.0, 0.0], "strain_along_the_growth_percent": -0.01, "mean_bonds_A": {"Ga–O": 1.998, "Ga–O in tetrahedra": 1.844}, "electronic_permittivity_r2scan": 3.77, "share_of_exact_exchange": 0.265, "orbitals_of_the_edges_r2scan": {"valence": {"O 2p": 0.986, "Ga 4p": 0.005, "Ga 3d": 0.007}, "conduction": {"O 2s": 0.318, "O 2p": 0.009, "Ga 4s": 0.66, "Ga 4p": 0.012}}, "gap_eV": {"r²SCAN": 3.023, "HSE06": 4.173, "dielectric-dependent hybrid": 5.05, "that hybrid with spin–orbit coupling": 5.05}, "structure_before_relaxing_A": {"symbols": ["O", "O", "O", "O", "O", "O", "O", "O", "O", "O", "O", "O", "Ga", "Ga", "Ga", "Ga", "Ga", "Ga", "Ga", "Ga"], "cell": [[14.736743, 0.0, 0.0], [0.0, 3.039, 0.0], [3.426622, 0.0, 4.690708]], "positions": [[3.293034, 0.0, 1.017884], [10.661405, 1.5195, 1.017884], [13.059038, 0.0, 1.031956], [5.690666, 1.5195, 1.031956], [8.21748, 0.0, 1.243038], [15.585851, 1.5195, 1.243038], [9.945886, 0.0, 3.44767], [2.577514, 1.5195, 3.44767], [5.104328, 0.0, 3.658752], [12.4727, 1.5195, 3.658752], [14.870332, 0.0, 3.672824], [7.50196, 1.5195, 3.672824], [5.031053, 0.0, 0.028144], [12.399424, 1.5195, 0.028144], [13.132313, 0.0, 4.662564], [5.763942, 1.5195, 4.662564], [14.729686, 0.0, 1.805923], [7.361314, 1.5195, 1.805923], [3.43368, 0.0, 2.884785], [10.802051, 1.5195, 2.884785]]}, "structure_after_relaxing_A": {"symbols": ["O", "O", "O", "O", "O", "O", "O", "O", "O", "O", "O", "O", "Ga", "Ga", "Ga", "Ga", "Ga", "Ga", "Ga", "Ga"], "cell": [[14.736743, 0.0, 0.0], [0.0, 3.039, 0.0], [3.426225, 0.0, 4.690446]], "positions": [[3.297421, 0.0, 1.017088], [10.665793, 1.5195, 1.017088], [13.067988, 0.0, 1.028597], [5.699616, 1.5195, 1.028597], [8.21696, 0.0, 1.236685], [15.585331, 1.5195, 1.236685], [9.946008, 0.0, 3.453761], [2.577637, 1.5195, 3.453761], [5.09498, 0.0, 3.661849], [12.463352, 1.5195, 3.661849], [14.865547, 0.0, 3.673358], [7.497175, 1.5195, 3.673358], [5.039426, 0.0, 0.014017], [12.407798, 1.5195, 0.014017], [13.123541, 0.0, 4.676429], [5.75517, 1.5195, 4.676429], [14.726074, 0.0, 1.811683], [7.357702, 1.5195, 1.811683], [3.436894, 0.0, 2.878763], [10.805266, 1.5195, 2.878763]]}}, {"material": "β-In₀.₂₅Ga₁.₇₅O₃", "is_an_ordered_model_of_an_alloy": true, "strains_along_the_cell_vectors_in_the_plane_percent": [-1.73, -1.52], "principal_strains_in_the_plane_percent": [-1.73, -1.52], "strain_along_the_growth_percent": 1.47, "mean_bonds_A": {"In–O": 2.131, "Ga–O": 1.998, "Ga–O in tetrahedra": 1.841}, "electronic_permittivity_r2scan": 3.8, "share_of_exact_exchange": 0.263, "orbitals_of_the_edges_r2scan": {"valence": {"O 2p": 0.982, "Ga 4p": 0.005, "Ga 3d": 0.007}, "conduction": {"O 2s": 0.312, "O 2p": 0.015, "In 5s": 0.106, "Ga 4s": 0.551, "Ga 4p": 0.015}}, "gap_eV": {"r²SCAN": 2.869, "HSE06": 4.012, "dielectric-dependent hybrid": 4.871, "that hybrid with spin–orbit coupling": 4.871}, "structure_before_relaxing_A": {"symbols": ["O", "O", "O", "O", "O", "O", "O", "O", "O", "O", "O", "O", "In", "Ga", "Ga", "Ga", "Ga", "Ga", "Ga", "Ga"], "cell": [[14.736743, 0.0, 0.0], [0.0, 3.039, 0.0], [3.49554, 0.0, 4.776452]], "positions": [[3.307989, 0.0, 1.03649], [10.67636, 1.5195, 1.03649], [13.0742, 0.0, 1.050819], [5.705828, 1.5195, 1.050819], [8.235743, 0.0, 1.26576], [15.604115, 1.5195, 1.26576], [9.99654, 0.0, 3.510692], [2.628169, 1.5195, 3.510692], [5.158084, 0.0, 3.725632], [12.526455, 1.5195, 3.725632], [14.924294, 0.0, 3.739962], [7.555923, 1.5195, 3.739962], [5.031466, 0.0, 0.028659], [12.399838, 1.5195, 0.028659], [13.200817, 0.0, 4.747793], [5.832445, 1.5195, 4.747793], [14.756219, 0.0, 1.838934], [7.387848, 1.5195, 1.838934], [3.476064, 0.0, 2.937518], [10.844436, 1.5195, 2.937518]]}, "structure_after_relaxing_A": {"symbols": ["O", "O", "O", "O", "O", "O", "O", "O", "O", "O", "O", "O", "In", "Ga", "Ga", "Ga", "Ga", "Ga", "Ga", "Ga"], "cell": [[14.736743, 0.0, 0.0], [0.0, 3.039, 0.0], [3.434852, 0.0, 4.799467]], "positions": [[3.158872, 0.0, 1.077768], [10.693523, 1.5195, 0.992275], [13.031119, 0.0, 1.060572], [5.746108, 1.5195, 1.242337], [8.277822, -0.0, 1.256624], [15.507452, 1.5195, 1.295759], [10.113248, -0.0, 3.423525], [2.555837, 1.5195, 3.535228], [5.003913, 0.0, 3.806864], [12.551411, 1.5195, 3.733213], [14.893311, -0.0, 3.752613], [7.410018, 1.5195, 3.72015], [5.070134, -0.0, 0.001222], [12.417858, 1.5195, -0.011127], [13.17319, 0.0, 4.773015], [5.647355, 1.5195, 4.807818], [14.676385, 0.0, 1.891449], [7.440433, 1.5195, 1.869412], [3.389092, -0.0, 2.931362], [10.958874, 1.5195, 2.834595]]}}], "superlattice": {"thicknesses_A": {"β-Ga₂O₃": 14.1, "β-In₀.₂₅Ga₁.₇₅O₃": 14.4}, "atoms_held": [1, 4, 7, 10, 13, 16, 19, 22, 25, 28, 31, 34, 37, 40, 43, 46, 49, 52, 55, 58, 61, 64, 67, 70, 73, 76, 79, 82, 85, 88, 91, 94, 97, 100, 103, 106, 109, 112, 115, 118], "structure_before_relaxing_A": {"symbols": ["O", "O", "O", "O", "O", "O", "O", "O", "O", "O", "O", "O", "O", "O", "O", "O", "O", "O", "O", "O", "O", "O", "O", "O", "O", "O", "O", "O", "O", "O", "O", "O", "O", "O", "O", "O", "Ga", "Ga", "Ga", "Ga", "Ga", "Ga", "Ga", "Ga", "Ga", "Ga", "Ga", "Ga", "Ga", "Ga", "Ga", "Ga", "Ga", "Ga", "Ga", "Ga", "Ga", "Ga", "Ga", "Ga", "O", "O", "O", "O", "O", "O", "O", "O", "O", "O", "O", "O", "O", "O", "O", "O", "O", "O", "O", "O", "O", "O", "O", "O", "O", "O", "O", "O", "O", "O", "O", "O", "O", "O", "O", "O", "In", "In", "In", "Ga", "Ga", "Ga", "Ga", "Ga", "Ga", "Ga", "Ga", "Ga", "Ga", "Ga", "Ga", "Ga", "Ga", "Ga", "Ga", "Ga", "Ga", "Ga", "Ga", "Ga"], "cell": [[14.736743, 0.0, 0.0], [0.0, 3.039, 0.0], [5.846488, 0.0, 28.469739]], "positions": [[3.297421, 0.0, 1.017088], [6.723646, 0.0, 5.707534], [10.149871, 0.0, 10.39798], [10.665793, 1.5195, 1.017088], [14.092018, 1.5195, 5.707534], [2.7815, 1.5195, 10.39798], [13.067988, 0.0, 1.028597], [1.75747, 0.0, 5.719043], [5.183695, 0.0, 10.409489], [5.699616, 1.5195, 1.028597], [9.125841, 1.5195, 5.719043], [12.552066, 1.5195, 10.409489], [8.21696, 0.0, 1.236685], [11.643185, 0.0, 5.927131], [15.06941, 0.0, 10.617577], [0.848588, 1.5195, 1.236685], [4.274813, 1.5195, 5.927131], [7.701038, 1.5195, 10.617577], [9.946008, 0.0, 3.453761], [13.372233, 0.0, 8.144207], [16.798458, 0.0, 12.834653], [2.577637, 1.5195, 3.453761], [6.003862, 1.5195, 8.144207], [9.430087, 1.5195, 12.834653], [5.09498, 0.0, 3.661849], [8.521205, 0.0, 8.352295], [11.94743, 0.0, 13.042741], [12.463352, 1.5195, 3.661849], [15.889577, 1.5195, 8.352295], [4.579059, 1.5195, 13.042741], [14.865547, 0.0, 3.673358], [3.555029, 0.0, 8.363804], [6.981254, 0.0, 13.05425], [7.497175, 1.5195, 3.673358], [10.9234, 1.5195, 8.363804], [14.349625, 1.5195, 13.05425], [5.039426, 0.0, 0.014017], [8.465651, 0.0, 4.704463], [11.891876, 0.0, 9.394909], [12.407798, 1.5195, 0.014017], [1.09728, 1.5195, 4.704463], [4.523505, 1.5195, 9.394909], [13.123541, 0.0, 4.676429], [16.549766, 0.0, 9.366875], [5.239248, 0.0, 14.057321], [5.75517, 1.5195, 4.676429], [9.181395, 1.5195, 9.366875], [12.60762, 1.5195, 14.057321], [14.726074, 0.0, 1.811683], [3.415556, 0.0, 6.502129], [6.841781, 0.0, 11.192575], [7.357702, 1.5195, 1.811683], [10.783927, 1.5195, 6.502129], [14.210152, 1.5195, 11.192575], [3.436894, 0.0, 2.878763], [6.863119, 0.0, 7.569209], [10.289344, 0.0, 12.259655], [10.805266, 1.5195, 2.878763], [14.231491, 1.5195, 7.569209], [2.920973, 1.5195, 12.259655], [13.437547, 0.0, 15.149106], [16.872399, 0.0, 19.948573], [5.570508, 0.0, 24.74804], [6.235455, 1.5195, 15.063613], [9.670307, 1.5195, 19.86308], [13.105159, 1.5195, 24.662547], [8.573051, 0.0, 15.13191], [12.007903, 0.0, 19.931377], [15.442755, 0.0, 24.730844], [16.024783, 1.5195, 15.313675], [4.722892, 1.5195, 20.113142], [8.157744, 1.5195, 24.912609], [3.819754, 0.0, 15.327962], [7.254606, 0.0, 20.127429], [10.689458, 0.0, 24.926896], [11.049384, 1.5195, 15.367097], [14.484236, 1.5195, 20.166564], [17.919088, 1.5195, 24.966031], [5.65518, 0.0, 17.494863], [9.090032, 0.0, 22.29433], [12.524884, 0.0, 27.093797], [12.834512, 1.5195, 17.606566], [16.269364, 1.5195, 22.406033], [19.704216, 1.5195, 27.2055], [15.282588, 0.0, 17.878202], [18.71744, 0.0, 22.677669], [7.415549, 0.0, 27.477136], [8.093343, 1.5195, 17.804551], [11.528195, 1.5195, 22.604018], [14.963047, 1.5195, 27.403485], [10.435243, 0.0, 17.823951], [13.870095, 0.0, 22.623418], [17.304947, 0.0, 27.422885], [17.688693, 1.5195, 17.791488], [6.386802, 1.5195, 22.590955], [9.821654, 1.5195, 27.390422], [15.348809, 0.0, 14.07256], [4.046918, 0.0, 18.872027], [7.48177, 0.0, 23.671494], [7.95979, 1.5195, 14.060211], [11.394642, 1.5195, 18.859678], [14.829494, 1.5195, 23.659145], [8.715122, 0.0, 18.844353], [12.149974, 0.0, 23.64382], [15.584826, 0.0, 28.443287], [15.92603, 1.5195, 18.879156], [19.360882, 1.5195, 23.678623], [2.212503, 1.5195, 0.008351], [10.218317, 0.0, 15.962787], [13.653169, 0.0, 20.762254], [17.088021, 0.0, 25.561721], [17.719108, 1.5195, 15.94075], [6.417217, 1.5195, 20.740217], [9.852069, 1.5195, 25.539684], [13.667767, 0.0, 17.0027], [17.102619, 0.0, 21.802167], [5.800728, 0.0, 26.601634], [6.500806, 1.5195, 16.905933], [9.935658, 1.5195, 21.7054], [13.37051, 1.5195, 26.504867]]}, "structure_after_relaxing_A": {"symbols": ["O", "O", "O", "O", "O", "O", "O", "O", "O", "O", "O", "O", "O", "O", "O", "O", "O", "O", "O", "O", "O", "O", "O", "O", "O", "O", "O", "O", "O", "O", "O", "O", "O", "O", "O", "O", "Ga", "Ga", "Ga", "Ga", "Ga", "Ga", "Ga", "Ga", "Ga", "Ga", "Ga", "Ga", "Ga", "Ga", "Ga", "Ga", "Ga", "Ga", "Ga", "Ga", "Ga", "Ga", "Ga", "Ga", "O", "O", "O", "O", "O", "O", "O", "O", "O", "O", "O", "O", "O", "O", "O", "O", "O", "O", "O", "O", "O", "O", "O", "O", "O", "O", "O", "O", "O", "O", "O", "O", "O", "O", "O", "O", "In", "In", "In", "Ga", "Ga", "Ga", "Ga", "Ga", "Ga", "Ga", "Ga", "Ga", "Ga", "Ga", "Ga", "Ga", "Ga", "Ga", "Ga", "Ga", "Ga", "Ga", "Ga", "Ga"], "cell": [[14.736743, 0.0, 0.0], [0.0, 3.039, 0.0], [5.846488, 0.0, 28.469739]], "positions": [[3.299861, 0.0, 0.9826], [6.723646, 0.0, 5.707534], [10.141692, 0.0, 10.396823], [10.652554, 1.5195, 0.993817], [14.092018, 1.5195, 5.707534], [2.793837, 1.5195, 10.363896], [13.05652, 0.0, 1.005836], [1.75747, 0.0, 5.719043], [5.172135, 0.0, 10.42394], [5.715611, 1.5195, 0.996584], [9.125841, 1.5195, 5.719043], [12.530616, 1.5195, 10.397533], [8.216246, 0.0, 1.21232], [11.643185, 0.0, 5.927131], [15.074154, 0.0, 10.633339], [0.846146, 1.5195, 1.228385], [4.274813, 1.5195, 5.927131], [7.69231, 1.5195, 10.611584], [9.939481, 0.0, 3.442727], [13.372233, 0.0, 8.144207], [16.964088, 0.0, 12.773571], [2.577336, 1.5195, 3.44439], [6.003862, 1.5195, 8.144207], [9.419386, 1.5195, 12.835389], [5.084652, 0.0, 3.650653], [8.521205, 0.0, 8.352295], [11.880391, 0.0, 13.099869], [12.451165, 1.5195, 3.657356], [15.889577, 1.5195, 8.352295], [4.674481, 1.5195, 13.054672], [14.859405, 0.0, 3.664838], [3.555029, 0.0, 8.363804], [7.023507, 0.0, 13.05831], [7.49362, 1.5195, 3.664591], [10.9234, 1.5195, 8.363804], [14.220255, 1.5195, 13.01638], [5.054201, 0.0, -0.016746], [8.465651, 0.0, 4.704463], [11.879825, 0.0, 9.378849], [12.393843, 1.5195, -0.01549], [1.09728, 1.5195, 4.704463], [4.526498, 1.5195, 9.373849], [13.120883, 0.0, 4.66281], [16.549766, 0.0, 9.366875], [5.295303, 0.0, 14.086751], [5.747734, 1.5195, 4.660602], [9.181395, 1.5195, 9.366875], [12.503443, 1.5195, 14.12406], [14.717841, 0.0, 1.791568], [3.415556, 0.0, 6.502129], [6.839563, 0.0, 11.201772], [7.364286, 1.5195, 1.79701], [10.783927, 1.5195, 6.502129], [14.184107, 1.5195, 11.162249], [3.426942, 0.0, 2.847172], [6.863119, 0.0, 7.569209], [10.26653, 0.0, 12.255853], [10.797403, 1.5195, 2.855668], [14.231491, 1.5195, 7.569209], [3.067566, 1.5195, 12.19664], [13.433298, 0.0, 15.181008], [16.872399, 0.0, 19.948573], [5.577414, 0.0, 24.74835], [6.249884, 1.5195, 15.091024], [9.670307, 1.5195, 19.86308], [13.092584, 1.5195, 24.697878], [8.583706, 0.0, 15.15362], [12.007903, 0.0, 19.931377], [15.453433, 0.0, 24.715401], [16.011479, 1.5195, 15.330529], [4.722892, 1.5195, 20.113142], [8.182666, 1.5195, 24.923402], [3.824012, 0.0, 15.357749], [7.254606, 0.0, 20.127429], [10.68737, 0.0, 24.914351], [11.048015, 1.5195, 15.378987], [14.484236, 1.5195, 20.166564], [17.926499, 1.5195, 24.971741], [5.665437, 0.0, 17.51251], [9.090032, 0.0, 22.29433], [12.366998, 0.0, 27.159082], [12.836073, 1.5195, 17.615991], [16.269364, 1.5195, 22.406033], [19.708192, 1.5195, 27.202031], [15.292815, 0.0, 17.886938], [18.71744, 0.0, 22.677669], [7.472025, 0.0, 27.426597], [8.109065, 1.5195, 17.808853], [11.528195, 1.5195, 22.604018], [14.872792, 1.5195, 27.395499], [10.44205, 0.0, 17.833968], [13.870095, 0.0, 22.623418], [17.261681, 0.0, 27.420112], [17.688312, 1.5195, 17.798511], [6.386802, 1.5195, 22.590955], [9.939027, 1.5195, 27.425623], [15.327736, 0.0, 14.091895], [4.046918, 0.0, 18.872027], [7.491781, 0.0, 23.685956], [7.973327, 1.5195, 14.08998], [11.394642, 1.5195, 18.859678], [14.827642, 1.5195, 23.678011], [8.718684, 0.0, 18.858394], [12.149974, 0.0, 23.64382], [15.530811, 0.0, 28.419275], [15.932944, 1.5195, 18.893096], [19.360882, 1.5195, 23.678623], [2.311165, 1.5195, -0.060321], [10.223727, 0.0, 15.984452], [13.653169, 0.0, 20.762254], [17.088261, 0.0, 25.553288], [17.709046, 1.5195, 15.951291], [6.417217, 1.5195, 20.740217], [9.87971, 1.5195, 25.566118], [13.67699, 0.0, 17.031151], [17.102619, 0.0, 21.802167], [5.816538, 0.0, 26.605376], [6.509582, 1.5195, 16.932465], [9.935658, 1.5195, 21.7054], [13.23138, 1.5195, 26.568627]]}}, "run_times": ["r²SCAN relaxation of a strained layer in the DFT code, 2 runs (20 atoms): 19 to 43 s each on 16 vCPUs (AMD EPYC).", "r²SCAN bands and permittivity of a strained layer in the DFT code, 2 runs (20 atoms): 186 to 196 s each on 16 vCPUs (AMD EPYC).", "r²SCAN, HSE06, dielectric-dependent hybrid and spin–orbit levels of a strained layer in the DFT code, 2 runs (20 atoms): 56 to 80 s each on 16 vCPUs (AMD EPYC, Intel Xeon).", "r²SCAN relaxation of the superlattice (120 atoms): 120 s on 16 vCPUs (AMD EPYC)."]}